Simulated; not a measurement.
{"series": "Ni(tmeda)Cl* → Ni(tmeda)* + Cl* (tmeda is tetramethylethylenediamine, C6H16N2), on the clean faces of conductors", "what_changes": "the face", "about": "These values are gathered from the members' own records, and the series may have further members that aren't given here. A pair of members is compared in the methods that have both. The methods disagree on it if two put it in opposite orders, each by more than any stated margin, and it's otherwise too close to tell if one is within that margin. Signs are counted likewise. A percentage is null where the mean size is within the margin. Agreement between methods doesn't show that they're right.", "quantities": [{"quantity": "the reaction's energy, in eV", "methods_and_checks": ["Plane-wave PAW DFT. rev-vdW-DF2 made the structures and vibrations, from starts that learned potentials proposed, and r²SCAN+rVV10, optB88-vdW and RPBE are single points on those structures. optB88-vdW is close kin to rev-vdW-DF2, so their agreement shows little, and RPBE has no dispersion, so it binds large fragments too weakly. A star marks what is adsorbed. Each fragment is alone in its cell on a clean face, where a film that grows is crowded and rough. Energies are electronic, with no zero-point energy unless they say so. Against 9 binding energies of H, O and small molecules on Ru, Rh and Ir, derived from measurements, the mean absolute error was 0.33 eV (29% of the mean size) in rev-vdW-DF2, 0.49 (43%) in r²SCAN+rVV10, 0.33 (29%) in optB88-vdW and 0.29 (25%) in RPBE. In rev-vdW-DF2, all of them were too strong. RPBE's error is mostly that of NH₃ and two alkanes, which it binds too weakly or not at all. In rev-vdW-DF2, 7 differences between them of over 0.2 eV (0.61 on average) were 25% off, and 100% had the right sign. So rev-vdW-DF2 missed our pass mark (0.2 eV and 25%, with differences under 50% off and 85% right in sign). Trends between faces are barely tested. No measured case had a halogen, a precursor or a large ligand, or was on Mo or a compound. In all 26 whole reactions that were checked against tabulated enthalpies (of metal halides, carbonyls and RuO₄), all four methods put the way from the gaseous precursor to the film too far uphill, by a mean 1.6 to 1.9 eV a molecule (47% to 57% of the mean size). Their spread doesn't show this error, and how it's shared among the steps is unknown."], "members": [{"member": "Ni(111)", "rev-vdW-DF2": -0.17, "r²SCAN+rVV10": -0.07, "optB88-vdW": -0.12, "RPBE": -0.2}, {"member": "NiAl(100)", "rev-vdW-DF2": -0.1, "r²SCAN+rVV10": -0.02, "optB88-vdW": -0.11, "RPBE": -0.14}, {"member": "NiAl(110)", "rev-vdW-DF2": 0.12, "r²SCAN+rVV10": 0.08, "optB88-vdW": 0.15, "RPBE": 0.0}, {"member": "NiSi(010)", "rev-vdW-DF2": -0.63, "r²SCAN+rVV10": -0.84, "optB88-vdW": -0.48, "RPBE": -0.34}, {"member": "NiSi(111)", "rev-vdW-DF2": -0.58, "r²SCAN+rVV10": -0.58, "optB88-vdW": -0.58, "RPBE": -0.65}, {"member": "NiSi₂(111)", "rev-vdW-DF2": -0.47, "r²SCAN+rVV10": -0.55, "optB88-vdW": -0.39, "RPBE": -0.53}, {"member": "Ni₂Al₃(10-11)", "rev-vdW-DF2": 0.13, "r²SCAN+rVV10": 0.2, "optB88-vdW": 0.13, "RPBE": -0.02}, {"member": "δ-Ni₂Si(100)", "rev-vdW-DF2": -0.43, "r²SCAN+rVV10": -0.38, "optB88-vdW": -0.5, "RPBE": -0.48}], "agreement": {"margin": 0.05, "all methods but RPBE": {"on_each_member's_sign": {"agree": 7, "disagree": 0, "too_close_to_tell": 1}, "on_each_pair's_order": {"agree": 22, "disagree": 2, "too_close_to_tell": 4}}, "all methods": {"on_each_member's_sign": {"agree": 5, "disagree": 0, "too_close_to_tell": 3}, "on_each_pair's_order": {"agree": 21, "disagree": 4, "too_close_to_tell": 3}}, "r²SCAN+rVV10 against rev-vdW-DF2": {"on_each_member's_sign": {"agree": 7, "disagree": 0, "too_close_to_tell": 1}, "on_each_pair's_order": {"agree": 23, "disagree": 0, "too_close_to_tell": 5}, "mean_difference": -0.00375, "mean_absolute_difference_as_percent_of_the_mean_size": 24.0, "mean_absolute_difference_in_changes_between_members_as_percent_of_their_mean_size": 32.9}, "optB88-vdW against rev-vdW-DF2": {"on_each_member's_sign": {"agree": 8, "disagree": 0}, "on_each_pair's_order": {"agree": 23, "disagree": 0, "too_close_to_tell": 5}, "mean_difference": 0.0287, "mean_absolute_difference_as_percent_of_the_mean_size": 14.8, "mean_absolute_difference_in_changes_between_members_as_percent_of_their_mean_size": 21.3}, "RPBE against rev-vdW-DF2": {"on_each_member's_sign": {"agree": 6, "disagree": 0, "too_close_to_tell": 2}, "on_each_pair's_order": {"agree": 23, "disagree": 2, "too_close_to_tell": 3}, "mean_difference": -0.0288, "mean_absolute_difference_as_percent_of_the_mean_size": 30.8, "mean_absolute_difference_in_changes_between_members_as_percent_of_their_mean_size": 35.6}}}, {"quantity": "the barrier, as the rise from the reactants to the highest of them, the top and the products, in eV", "methods_and_checks": ["Plane-wave PAW DFT. rev-vdW-DF2 made the structures and vibrations, from starts that learned potentials proposed, and r²SCAN+rVV10, optB88-vdW and RPBE are single points on those structures. optB88-vdW is close kin to rev-vdW-DF2, so their agreement shows little, and RPBE has no dispersion, so it binds large fragments too weakly. A star marks what is adsorbed. Each fragment is alone in its cell on a clean face, where a film that grows is crowded and rough. Energies are electronic, with no zero-point energy unless they say so. Against 15 barriers of small molecules on Ru, Rh, Ir and NiAl, derived from measurements (three are those of functionals that match molecular beams, one of them RPBE), the mean absolute error was 0.41 eV (46% of the mean size) in rev-vdW-DF2, 0.50 (55%) in r²SCAN+rVV10, 0.35 (39%) in optB88-vdW and 0.16 (18%) in RPBE. On average rev-vdW-DF2 put the 7 from the gas 0.56 eV (77%) too low, the 5 splittings on the surface 0.29 eV (31%) too low and the 3 recombinations 0.28 eV (22%) too high. In rev-vdW-DF2, 29 differences between them of over 0.2 eV (0.87 on average) were 58% off, and 86% had the right sign. So rev-vdW-DF2 missed our pass mark (0.2 eV and 25%, with differences under 50% off and 85% right in sign). RPBE met it. Trends between faces are barely tested. No measured case had a halogen, a precursor or a large ligand, or was on Mo or a silicide. In all 26 whole reactions that were checked against tabulated enthalpies (of metal halides, carbonyls and RuO₄), all four methods put the way from the gaseous precursor to the film too far uphill, by a mean 1.6 to 1.9 eV a molecule (47% to 57% of the mean size). Their spread doesn't show this error, and how it's shared among the steps is unknown."], "members": [{"member": "Ni(111)", "rev-vdW-DF2": 0.06, "r²SCAN+rVV10": 0.09, "optB88-vdW": 0.05, "RPBE": 0.04}, {"member": "NiAl(100)", "rev-vdW-DF2": 0.17, "r²SCAN+rVV10": 0.23, "optB88-vdW": 0.16, "RPBE": 0.16}, {"member": "NiAl(110)", "note": "On the lowest proposed path DFT found no saddle, and its start relaxed straight to the products.", "rev-vdW-DF2": 0.16, "r²SCAN+rVV10": 0.16, "optB88-vdW": 0.17, "RPBE": 0.13}, {"member": "NiSi(010)", "note": "On the lowest proposed path DFT couldn't converge this step's saddle, so the barrier is only an estimate, which may be too high or too low. ", "rev-vdW-DF2": 0.23, "r²SCAN+rVV10": 0.31, "optB88-vdW": 0.2, "RPBE": 0.08}, {"member": "NiSi(111)", "note": "On the lowest proposed path DFT found no saddle, and its start relaxed straight to the products.", "rev-vdW-DF2": 0.23, "r²SCAN+rVV10": 0.31, "optB88-vdW": 0.22, "RPBE": 0.24}, {"member": "NiSi₂(111)", "rev-vdW-DF2": 0.26, "r²SCAN+rVV10": 0.28, "optB88-vdW": 0.26, "RPBE": 0.16}, {"member": "Ni₂Al₃(10-11)", "rev-vdW-DF2": 0.21, "r²SCAN+rVV10": 0.3, "optB88-vdW": 0.21, "RPBE": 0.16}, {"member": "δ-Ni₂Si(100)", "rev-vdW-DF2": 0.0, "r²SCAN+rVV10": 0.01, "optB88-vdW": 0.0, "RPBE": 0.0}], "agreement": {"margin": 0.05, "all methods but RPBE": {"on_each_member's_sign": {"agree": 6, "disagree": 0, "too_close_to_tell": 2}, "on_each_pair's_order": {"agree": 14, "disagree": 0, "too_close_to_tell": 14}}, "all methods": {"on_each_member's_sign": {"agree": 6, "disagree": 0, "too_close_to_tell": 2}, "on_each_pair's_order": {"agree": 12, "disagree": 1, "too_close_to_tell": 15}}, "r²SCAN+rVV10 against rev-vdW-DF2": {"on_each_member's_sign": {"agree": 7, "disagree": 0, "too_close_to_tell": 1}, "on_each_pair's_order": {"agree": 18, "disagree": 0, "too_close_to_tell": 10}, "mean_difference": 0.0462, "mean_absolute_difference_as_percent_of_the_mean_size": 28.0, "mean_absolute_difference_in_changes_between_members_as_percent_of_their_mean_size": 40.8}, "optB88-vdW against rev-vdW-DF2": {"on_each_member's_sign": {"agree": 6, "disagree": 0, "too_close_to_tell": 2}, "on_each_pair's_order": {"agree": 15, "disagree": 0, "too_close_to_tell": 13}, "mean_difference": -0.00625, "mean_absolute_difference_as_percent_of_the_mean_size": 5.3, "mean_absolute_difference_in_changes_between_members_as_percent_of_their_mean_size": 12.7}, "RPBE against rev-vdW-DF2": {"on_each_member's_sign": {"agree": 6, "disagree": 0, "too_close_to_tell": 2}, "on_each_pair's_order": {"agree": 13, "disagree": 1, "too_close_to_tell": 14}, "mean_difference": -0.0438, "mean_absolute_difference_as_percent_of_the_mean_size": 28.0, "mean_absolute_difference_in_changes_between_members_as_percent_of_their_mean_size": 59.9}}}]}